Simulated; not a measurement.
{"formula": "La3NiAl3Si2", "space_group": "P-62m", "property": "orbital make-up of the electronic states", "method": {"name": "r²SCAN, with Löwdin's projections of the states", "program": "our DFT code", "known_error": "In our tests on 61 crystals, our DFT code and VASP agreed within 0.05 eV on a centre and 1 point on a share nine times in ten, but another choice of orbitals often changes a share by 10 to 60% of itself, and typically moves a centre by 0.1 eV, or by 0.3 for an early metal's d and 0.7 for a metal's p."}, "notes": ["Our DFT code projects the states on free atoms' orbitals, made orthogonal by Löwdin's method, and our own script averages over energy, so counts and shares are approximate.", "A shell's centre is the mean energy of the middle 80% of its filled states, over all its element's atoms, and its marks are the means around their 10% and 90% points. Its count includes its share of the bonds, so a formally empty shell has one too.", "Energies are from the Fermi level, and states are counted down to −12 eV, or −17 for La 5d, Al 3p and Si 3p. A shell may have gaps between its marks, so its centre is a mean and needn't be a level. Weight in a distant band can pull a mark far out, and the centre too.", "Densities of states are of both spins, and are converged to about 5%, except beside narrow peaks and in dips. Those at the Fermi level are averaged over about 0.1 eV, so beside a steep edge they take in its tail.", "The rest of the states lies in shells that aren't named, such as most elements' outer s, or in no orbital, as between the atoms. Most metals' empty p shells aren't projected on, so their neighbours' counts and shares take in part of that weight.", "The d shell of La is wide enough to take in part of the neighbours' states, so its weight in the filled states and at the Fermi level can be too high.", "The f shell of La is empty in the free atom, so its count is mixed in from other states, and its weight in the filled states and at the Fermi level depends much on the projection."], "caution": "The crystal's structure or ground state is in some doubt; see the notes after the results.", "values": {"filled_shells": {"La 5d": {"electrons_per_atom": 2.3, "centre_eV": -2.39, "lower_mark_eV": -6.6, "upper_mark_eV": -0.4}, "La 4f": {"electrons_per_atom": 0.2, "centre_eV": -1.72, "lower_mark_eV": -4.4, "upper_mark_eV": -0.3}, "Ni 3d": {"electrons_per_atom": 8.8, "centre_eV": -2.06, "lower_mark_eV": -2.8, "upper_mark_eV": -1.2}, "Al 3p": {"electrons_per_atom": 2.1, "centre_eV": -2.99, "lower_mark_eV": -7.8, "upper_mark_eV": -0.7}, "Si 3p": {"electrons_per_atom": 2.9, "centre_eV": -2.31, "lower_mark_eV": -5.8, "upper_mark_eV": -0.9}}, "states_at_the_fermi_level_per_eV_per_atom": 0.46, "mean_states_per_eV_per_atom_in_ranges_from_the_fermi_level": {"−1.5 to 0 eV": 0.58, "−0.3 to 0 eV": 0.54, "0 to 0.3 eV": 0.49, "0 to 1.5 eV": 0.56}, "shares_at_the_fermi_level_percent": {"La 5d": 41, "Al 3p": 19, "Ni 3d": 16, "Si 3p": 9, "La 4f": 5, "the rest": 10}, "states_at_the_fermi_level_per_eV_per_atom_of_its_element": {"La 5d": 0.57, "La 4f": 0.063, "Ni 3d": 0.68, "Al 3p": 0.26, "Si 3p": 0.19}}, "structure": {"cell": {"a": 7.18, "c": 4.386}, "sites": [["La", "3f", 0.4038, 0, 0], ["Ni", "1a", 0, 0, 0], ["Al", "3g", 0.7765, 0, 0.5], ["Si", "2d", "1/3", "2/3", 0.5]], "relaxed_in": "r²SCAN", "starting_structure": "a calculated one from the Alexandria database"}, "ground_state": {"method": "r²SCAN", "program": "our DFT code", "energy_above_hull_meV_per_atom": 85, "magnetic_order": "antiferromagnetic", "kind_of_order_is_decided_in_this_method": false}, "notes_on_the_results": {"notes": ["Within 1.5 eV of the Fermi level the density of states, per eV and atom and averaged over about 0.1 eV, is highest (1.11) at +1.20 eV. Within 1.5 eV of the Fermi level it is lowest (0.29) at +0.90 eV.", "The remaining notes are on the crystal's structure and ground state.", "The magnetic order is undecided, since the lowest states are too close to rank with confidence. Only some starts reach its moments, and DFT often gives such a metal moments that the real one lacks, so this one's may not be real."]}, "run_times": {"this_property": ["Our DFT code, r²SCAN single point with density of states (18 atoms, 120 k-points, 810-point k-mesh for the density of states, spin-polarised): 2.4 min on 16 vCPUs (AMD EPYC)."]}}